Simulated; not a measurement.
{"formula": "CdZn4Se5", "space_group": "I-4m2", "property": "barrier to an ion's migration", "of": {"ion": "Zn", "charge": 2, "mechanism": "interstitial", "path": "the easiest that leads in all three directions"}, "method": {"name": "r²SCAN in a supercell, on paths from nudged elastic bands in the learned potential PET-MAD", "program": "The DFT code, with UPET 0.3.1 and ASE 3.30 for the paths", "known_error": "For insulators' own interstitials we have compared only four barriers with measurements, and plain r²SCAN was 0.2 to 0.4 eV too low for F in three fluorites, and 0.06 for Ag in AgBr."}, "notes": ["The barrier is the least energy, above the lowest form of one isolated interstitial, at which the hops that were found join into one network in three directions. The energy to make the interstitial, its binding to other defects, and zero-point motion are left out.", "The supercell has 90 atoms and repeats every 12.2 Å, with the crystal's lattice held. The interstitial is made by adding Zn²⁺, against a uniform background charge, so no polaron goes with it.", "The potential's own figures, the hops' lengths and the size corrections come from structures that the learned potential PET-MAD relaxed and DFT didn't. The potential was trained on r²SCAN, and has no notion of charge.", "Each energy has its own size correction, for the strain between the defect and its periodic copies, which the potential finds in a cell of 180 atoms.", "The search follows a limited number of forms and hops, and can miss a lower path.", "Fixed settings of the search for hops, unless a run says otherwise: BFGS relaxes the defect's forms to 0.015 eV/Å or for 150 steps, whichever comes first. Each hop is first relaxed halfway along, in up to 5 of the roomiest ways past the atoms in between. Only hops that may bear on a barrier, and a few more, get a band, by one of those ways. Another way gets one only if its middle lies below that band's top, so a lower way can be missed. A band starts with 5 to 9 images between its ends, and has springs of 1 eV/Å² and the improved tangent. FIRE moves it to 0.3 eV/Å or for 25 steps, and then, with its top image climbing and looser limits for the others, to 0.04 eV/Å or for 80 steps. A band that passes a resting place is split there. A top image that hasn't settled is then moved on its own, by BFGS. A hop is given up if its ends relax to other places, if over 0.12 eV/Å is left on its top image, or if an atom jumps over 2.2 Å between images. In a larger cell BFGS relaxes each form and saddle to 0.01 eV/Å or for 110 steps, with a saddle kept from moving along its unstable mode, or along its band if none is found. It counts as lost there if its fastest atom's distance to one of its 4 nearest neighbours changes by over 0.3 Å. Any band still running 120 minutes into the search is stopped, and so is any relaxation at 180 minutes.", "Fixed settings of the denser bands in PET-MAD: up to 12 hops that still have no saddle, and may decide the easiest path or the barrier that was asked for, get such bands from two starts, and keep the lower. Those have 7 to 35 images between their ends, whatever number the run has set, and springs of 5 eV/Å². FIRE moves them whole for up to 250 steps, and only then do their top images climb, by BFGS. They are given up 220 minutes into the search, and in this potential the search's other two limits on time are 180 minutes longer than usual.", "Fixed settings of DFT's correction of a hop: it takes up to 10 quasi-Newton steps, which start from the potential's force constants and move no atom over 0.2 Å. They end once the next is predicted to change the energy by under 0.02 eV, or 0.06 after the last that is allowed, and that change is added. A saddle whose first forces reach 0.15 eV/Å (rms) is also tested by a step off it, if any step is left.", "The remaining notes are on the crystal's structure and ground state.", "The gap in r²SCAN is typically 20 to 30% too narrow, by our tests."], "caution": "The crystal's structure or ground state is in some doubt; see the notes after the results.", "structure": {"cell": {"a": 4.057, "c": 28.986}, "sites": [["Cd", "2a", 0, 0, 0], ["Zn", "4e", 0, 0, 0.2019], ["Zn", "4e", 0, 0, 0.3944], ["Se", "2c", 0, 0.5, 0.25], ["Se", "4f", 0, 0.5, 0.0578], ["Se", "4f", 0, 0.5, 0.6537]], "relaxed_in": "r²SCAN", "starting_structure": "a calculated one from the Materials Project"}, "values": {"barrier_in_all_three_directions_eV": 0.88, "hops_calculated_in_DFT": [{"between": "form A and form D", "length_Å": 2.35, "direction": "in the ac plane", "saddle_above_the_lowest_form_eV": 0.74}, {"between": "form B and form B", "length_Å": 4.0, "saddle_above_the_lowest_form_eV": 0.77}, {"between": "form A and form B", "length_Å": 4.03, "saddle_above_the_lowest_form_eV": 0.79}, {"between": "form C and form D", "length_Å": 2.71, "saddle_above_the_lowest_form_eV": 0.88}, {"between": "form A and form C", "atoms_move_by_Å": [3.06, 2.87], "saddle_above_the_lowest_form_eV": 0.91}, {"between": "form A and form B", "atoms_move_by_Å": [2.87, 2.79], "saddle_above_the_lowest_form_eV": 0.91}, {"between": "form A and form B", "atoms_move_by_Å": [4.95, 2.79], "saddle_above_the_lowest_form_eV": 0.95}], "energy_above_the_lowest_form_eV": {"form A": 0.0, "form B": 0.15}, "neighbours_of_the_moving_ion": {"at_the_limiting_saddle": "3 Se at 2.56 to 2.88 Å and 2 Cd at 2.80 Å", "nearest_other_atom_there": "Zn at 2.72 Å", "nearest_Se_there_had_they_not_moved": "2.67 to 3.02 Å"}, "size_correction_in_the_barrier_eV": 0.08, "by_the_learned_potential_alone": {"barrier_in_all_three_directions_eV": 0.84, "energies_along_the_limiting_hop_without_size_correction_eV": [0.19, 0.33, 0.49, 0.65, 0.76, 0.66, 0.58], "limiting_hop_bows_by_Å": 0.1}}, "ground_state": {"method": "r²SCAN", "program": "dft", "energy_above_hull_meV_per_atom": 9, "magnetic_order": "none"}, "notes_on_the_results": {"notes": ["As the potential relaxes it, without DFT, the interstitial can rest in several forms. Form A is at (0.50, 0.50, 0.40), with 4 Se at 2.47 Å, 1 Cd at 3.17 Å and 5 Zn at 2.99 to 3.03 Å. Form B, which is 0.12 eV higher, is at (0.00, 0.00, 0.30), with 4 Se at 2.47 Å and 6 Zn at 2.95 to 3.01 Å. Form C, which is 0.20 eV higher, is at (0.50, 0.50, 0.00), with 4 Se at 2.53 Å, 4 Cd at 3.10 Å and 2 Zn at 3.16 Å. Form D, which is 0.68 eV higher, is at (0.50, 0.00, 0.44), with 5 Se at 2.65 to 2.89 Å, 2 Cd at 2.79 Å and 2 Zn at 2.62 Å.", "For the lowest interstitial and the other form, DFT's energy is that of a structure which the potential relaxed and DFT didn't, since DFT's forces on it were already small.", "On the potential's interstitial and saddle, r²SCAN found forces of 0.09 eV/Å (rms). Relaxing the saddle in r²SCAN moved atoms by up to 0.25 Å. That took 2 steps for the saddle.", "Of 40 candidate hops, the potential has a finished band for 31. The search dropped 5 of the 40 beforehand, for lying over about 5 eV halfway or for sliding to another resting place. With no correction for the cell's size, it has the limiting hop's top at 0.76 eV. The lowest hops that this calculation left to the potential are one from form B to form B, of 4.06 Å along a, with its top at 0.69 eV; another from form B to form B, of 4.06 Å along a, at 0.69 eV; one from form A to form A, of 4.06 Å along a, at 0.71 eV. Those with no finished band include one from form B to form D, in which 2 atoms move, by 2.79 and 2.39 Å, whose roughly relaxed middle lies at 1.04 eV.", "The easiest path, which crosses the crystal along a, or along a like direction in a separate row, takes 0.65 eV without a size correction, by a calculation that rests partly on structures which only the potential relaxed.", "In the supercell the potential has 0.60 eV for the saddle that limits its own easiest path, and on the same structures, with no atom moved, a second potential, PET-OMat, has 0.26 eV.", "The remaining notes are on the crystal's structure and ground state.", "Learned potentials relaxed some other structures of this formula and put them higher, and DFT didn't calculate them, so one may still be lower."]}, "run_times": {"this_property": ["The learned potential PET-MAD, relaxations and nudged elastic bands for an interstitial's hops, then single points of the smaller cell in PET-OMat (91 atoms, at least 31 paths, minima and saddles relaxed again with 181 atoms): 2.0 h on 16 vCPUs (AMD EPYC).", "The learned potential PET-MAD, finite-difference Hessian to precondition DFT's steps, 9 runs (91 atoms): 55 s to 1.7 min each on 4 vCPUs, summing to 11 min.", "r²SCAN single point, 18 runs (91 atoms, 1 k-point, charged cell): 19 to 30 s each on 16 vCPUs (AMD EPYC), summing to 7.2 min.", "Together these used 34 vCPU-hours."]}}